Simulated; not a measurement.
{"conductor": "Ir (fcc)", "boundary": "Σ29 (423)[11-2] symmetric tilt boundary", "disorientation_deg": 46.4, "series": ["The resistance of grain boundaries in Ir (fcc): symmetric tilt about [11-2]", "The resistance of the Σ29 (423)[11-2] symmetric tilt boundary in cubic conductors"], "method": "Landauer transmission at zero bias between two semi-infinite perfect crystals, from plane-wave PAW DFT in our DFT code, in r²SCAN, PBEsol, LAK (the meta-GGA of Lebeda, Aschebrock and Kümmel) and PBEsol+SOC (with spin–orbit coupling), all on one structure. The junction's potential comes from a slab of 134 atoms, with about 15 Å or more of each crystal, k-points that span 38 Å or more, a Gaussian smearing of 0.1 eV and no search for lower electronic states. The program then solved that slab again with Fermi–Dirac occupations at 300 K, on k-points that it chose for an error of 1% in the resistance (122 inequivalent ones in r²SCAN, where the table of runs counts the first run's). Each crystal's potential comes from a bulk run of its own. The plane waves fade out smoothly around 570 eV in r²SCAN, 330 eV in PBEsol, 570 eV in LAK and 330 eV in PBEsol+SOC. The conductance per area, G, is averaged over the electrons' energies at 300 K, with the atoms at rest, and is summed over 355 inequivalent k-points in r²SCAN, which the program refined. With G₁ and G₂ the perfect crystals' ballistic conductances, the specific resistance is 1/G − (1/G₁ + 1/G₂)/2, a formula that takes the arriving electrons' directions to be randomised. 1 fΩ m² is 10⁻¹⁵ Ω m².", "structure_found_by": "The clean boundary is flat, ordered and at 0 K. 629 trials on interatomic potentials, ranked by the learned potential PET-MAD, proposed its forms. r²SCAN relaxed the best in a periodic bicrystal, whose boundaries are about 12 Å apart, and this is the lowest that ended soundly, or the simplest that ties with it. It was then set between two perfect crystals at r²SCAN's lattice, which were held at the offset of that bicrystal's grains, and r²SCAN relaxed the 18 Å between them again, in a slab with about 7 Å or more of each.", "tests": "On 15 ordered grain boundaries in 11 conductors, 25 Å of each crystal in the slab changed the resistance by at most 0.5%. Relaxing a region about 10 Å thicker around each of those boundaries changed its resistance by at most 2%. As a second code, SIESTA with TBtrans repeated 200 of our smaller ordered boundaries in PBEsol, on the same structures and by the same formula. Of those, 95 had a guest, and 183 were drawn at random. It gave no result on 2 more. Our DFT code's whole resistance differed from SIESTA's by a median 1.3%, and by at most 20%.", "lab_check": "This method missed its lab check. As a share of what measured polycrystals show for each boundary crossed, which is itself uncertain by up to twofold, the median resistance of clean coincidence boundaries was about 90% in Al, 20% in Cu and 20% in Ni. Against less certain measurements it was about 50% in Au and 80% in Mo. Aluminium's coherent twin resisted 9 times as much as in its one measurement, in each of two programs. Earlier studies by this method missed too, as real boundaries in bulk metals resisted more than the calculated ones.", "doubts": ["Some of these results are doubtful; see the notes after them."], "results": {"r²SCAN": {"specific_resistance_fOhm_m2": 0.544, "conductance_per_fOhm_m2": 0.9484, "perfect_crystal's_ballistic_conductance_per_fOhm_m2": 1.96, "percent_of_channels_reflected": 51.6, "program's_estimate_of_the_k_sum's_error_in_the_conductance_percent": 0.8}, "PBEsol": {"specific_resistance_fOhm_m2": 0.528, "conductance_per_fOhm_m2": 0.9678, "perfect_crystal's_ballistic_conductance_per_fOhm_m2": 1.98, "percent_of_channels_reflected": 51.1, "program's_estimate_of_the_k_sum's_error_in_the_conductance_percent": 0.8}, "LAK": {"specific_resistance_fOhm_m2": 0.575, "conductance_per_fOhm_m2": 0.9143, "perfect_crystal's_ballistic_conductance_per_fOhm_m2": 1.93, "percent_of_channels_reflected": 52.6, "program's_estimate_of_the_k_sum's_error_in_the_conductance_percent": 0.8}, "PBEsol+SOC": {"specific_resistance_fOhm_m2": 0.571, "conductance_per_fOhm_m2": 0.9055, "perfect_crystal's_ballistic_conductance_per_fOhm_m2": 1.87, "percent_of_channels_reflected": 51.7, "program's_estimate_of_the_k_sum's_error_in_the_conductance_percent": 0.9}}, "range_across_methods_as_percent_of_their_mean": 8.5, "resistivity_that_one_such_boundary_across_a_line_every_10_nm_would_add_uOhm_cm": {"r²SCAN": 5.44, "PBEsol": 5.28, "LAK": 5.75, "PBEsol+SOC": 5.71}, "copper_calculated_likewise": {"boundary": "Σ29 (423)[11-2] symmetric tilt boundary", "specific_resistance_fOhm_m2": {"r²SCAN": 0.252, "PBEsol": 0.249, "LAK": 0.261}, "this_boundary's_over_that": {"r²SCAN": 2.2, "PBEsol": 2.1, "LAK": 2.2}}, "the_boundary": {"about": "In r²SCAN, for the clean boundary in the periodic bicrystal. A bond joins atoms within 3.28 Å. An atom is disturbed if its neighbours lie, as a root mean square, over a tenth of the shortest bond from their places in either grain.", "lattice_constants_A": [3.845, 3.845, 3.845], "energy_J_m2": 1.584, "excess_volume_A3_per_A2": 0.31, "repeat's_area_A2": 39.8, "the_boundary's_plane_is": "a glide plane", "disturbed_atoms_per_nm2": 35.2, "net_bonds_missing_per_nm2": 25.1, "shortest_distances_A": {"bicrystal": {"Ir–Ir": 2.51}, "bulk": {"Ir–Ir": 2.72}}}, "its_electrons": {"method": "r²SCAN", "percent_reflected_at_0.15_eV_below_the_Fermi_level_at_it_and_0.15_eV_above": [52, 52, 51], "least_and_most_Bader_charge_e": {"between_the_crystals": {"Ir": [-0.02, 0.03]}, "in_the_lower_crystal": {"Ir": 0.0}}}, "structure": {"repeat_in_the_plane_A": [[4.7091, 0.0, 0.0], [1.5697, 8.4531, 0.0]], "lower_crystal": {"fills_the_heights_below_A": 3.368, "vectors_A": [[4.7091, 0.0, 0.0], [1.5697, 8.4531, 0.0], [-2.3546, -1.3117, 0.357]], "atoms_A": [["Ir", 4.709, 6.996, 6.045]]}, "atoms_between_A": [["Ir", 5.5, 7.725, 3.539], ["Ir", 3.145, 6.413, 3.909], ["Ir", 5.499, 5.1, 4.262], ["Ir", 3.144, 3.79, 4.606], ["Ir", 0.786, 2.473, 4.982], ["Ir", 3.139, 1.159, 5.34], ["Ir", 2.355, 8.297, 5.68], ["Ir", 4.722, 6.993, 6.053], ["Ir", 2.364, 5.686, 6.412], ["Ir", 4.71, 4.365, 6.755], ["Ir", 2.36, 3.064, 7.099], ["Ir", 4.715, 1.745, 7.468], ["Ir", 2.342, 0.433, 7.831], ["Ir", 1.563, 7.585, 8.216], ["Ir", 3.927, 6.268, 8.536], ["Ir", 1.567, 4.958, 8.884], ["Ir", 3.907, 3.647, 9.261], ["Ir", 1.592, 2.334, 9.584], ["Ir", 3.929, 1.025, 9.956], ["Ir", 3.145, 8.151, 10.378], ["Ir", 5.446, 6.936, 10.717], ["Ir", 3.187, 5.528, 11.005], ["Ir", 5.469, 4.16, 11.333], ["Ir", 3.142, 2.921, 11.877], ["Ir", 0.796, 1.66, 11.936], ["Ir", 1.581, 5.886, 12.959], ["Ir", 3.927, 7.147, 13.018], ["Ir", 6.254, 8.386, 13.563], ["Ir", 2.402, 1.302, 13.891], ["Ir", 4.661, 2.709, 14.178], ["Ir", 2.36, 3.925, 14.518], ["Ir", 4.714, 5.251, 14.94], ["Ir", 2.377, 6.561, 15.312], ["Ir", 4.692, 7.873, 15.635], ["Ir", 0.782, 0.731, 16.012], ["Ir", 3.142, 2.042, 16.36], ["Ir", 0.779, 3.358, 16.679], ["Ir", 3.127, 4.66, 17.065], ["Ir", 5.5, 5.971, 17.428], ["Ir", 3.145, 7.291, 17.797], ["Ir", 3.925, 0.138, 18.141], ["Ir", 1.579, 1.46, 18.484], ["Ir", 3.938, 2.767, 18.843], ["Ir", 1.571, 4.071, 19.216], ["Ir", 3.924, 5.385, 19.556], ["Ir", 1.57, 6.7, 19.914], ["Ir", 3.929, 8.016, 20.29], ["Ir", 4.714, 0.874, 20.633], ["Ir", 2.36, 2.187, 20.987], ["Ir", 4.715, 3.499, 21.356]], "upper_crystal": {"fills_the_heights_above_A": 21.528, "vectors_A": [[-4.7091, 0.0, 0.0], [-1.5697, -8.4531, 0.0], [2.3546, 1.3117, 0.357]], "atoms_A": [["Ir", 1.57, 1.457, 18.493]]}}, "notes_on_the_results": {"doubts": ["In the transmission's longer slab r²SCAN leaves a force of 0.11 eV/Å on a relaxed atom."]}, "run_times": ["r²SCAN relaxation between two leads, in our DFT code (90 atoms): 14 s on one H200.", "r²SCAN transmission in our DFT code (134 atoms): 396 s on one H200.", "PBEsol transmission in our DFT code (134 atoms): 229 s on one H200.", "LAK transmission in our DFT code (134 atoms): 365 s on one H200.", "PBEsol+SOC transmission in our DFT code (134 atoms): 1,682 s on one H200."]}